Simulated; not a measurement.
{"material": "amorphous SiO₂/largely crystalline HfO₂ with an oxide layer of 75% V and 25% Tc", "family": "dipole layers between amorphous silica and largely crystalline hafnia", "design": {"dopant": "Tc", "codopant": "V", "share": 75}, "added_cations_1e14_per_cm2": {"Tc": 1.81, "V": 5.44}, "method": "Learned potentials made this structure. NEP89 quenched the two films, and PET-MAD relaxed them, and then, with every mass set to 25 u, melted the middle of the stack at 5000 K, held it at 3200 K for 4.5 ps, cooled it to 1400 K in 9 ps and then to 100 K, and relaxed it. r²SCAN at 500 eV (PAW, Γ point, dipole correction) then relaxed it for up to 12 steps, towards 0.12 eV/Å. Atoms tagged 0 stayed where the potentials put them, and those tagged 2 moved as one body. The undoped stacks' and crystalline oxides' values were calculated beforehand in the DFT code, with the same PAW files. A threshold shift is the vacuum step of a blank, which is the same stack with a layer of HfO₂, less this stack's. In trials with Tc alone, no chain of bonds joined the silica to the hafnia in 8 of 11 cells. The shift of such a cell is that of two separate faces with the oxide between them, and not of a bonded gate stack.", "check_against_measurements": "This method missed its check: for six elements, differences between mean shifts were 0.32 V off, where 0.25 was allowed and predicting no change gives 0.44. That supports a large change's direction, and not its size. The other quantities are unchecked. No measured shift was compared for Tc. No measured shift was compared for V.", "limits": "There is no silicon channel, gate metal or fixed charge, and the layer was put at the interface by hand. The potentials have no explicit long-range electrostatics. PET-MAD's energies favour large dipoles more than r²SCAN's do, so it probably exaggerates differences between layers. The slab's free faces can set its gap. The melt's height is fixed by an assumed volume for each oxide, which the added thickness mostly repeats.", "note": "This is one small glass. Its step scatters from glass to glass by 0.6 to 1.2 V, depending on the layer, so only the mean of many is a prediction. A state's shares are as the DFT code divides it among the atoms, and another division would give other shares.", "zero_of_the_shifts": "The blank only adds HfO₂ to HfO₂, which should shift nothing, yet its vacuum step lies 0.26 ± 0.05 V from that of the stack with no layer, for an unknown cause. So the zero of these shifts is unsure by about that much, and those from the blank were mostly more negative than the measured ones. This layer's mean shift is negative from the blank and positive from the stack with no layer, so the calculation doesn't show which way it moves a threshold.", "r2SCAN": {"vacuum_step_hafnia_less_silica_eV": -1.135, "slab_gap_eV": 1.335, "highest_filled_state_shares": {"Si": 0.0, "O": 0.94, "Hf": 0.05, "V": 0.0, "Tc": 0.0}, "lowest_empty_state_shares": {"Si": 0.0, "O": 0.45, "Hf": 0.0, "V": 0.12, "Tc": 0.43}, "threshold_shift_V": -0.391, "largest_force_left_eV_per_angstrom": 0.426, "dopants": {"Tc": {"effective_coordination_number": 4.06, "oxygen_bond_angstrom": 1.733, "share_of_its_oxygens_on_Si": 0.0, "share_of_its_oxygens_on_Hf": 0.22}, "V": {"effective_coordination_number": 3.93, "oxygen_bond_angstrom": 1.727, "share_of_its_oxygens_on_Si": 0.17, "share_of_its_oxygens_on_Hf": 0.54}}, "Si_O_Si_bridges": 46, "oxygens_on_one_Si": 4, "O_O_bonds": 0}, "structure_from_the_learned_potentials": {"cell_angstrom": [10.5, 10.5, 31.0], "elements": "Si Si O O Si O Si O Si Si O O O O O O Si O O Si O O Si O O O O O Si O O O O Si O O Si Si O O Si O Si Si O O Si Si O O O O O O Si O O O O O O O Si O O Si O Si Si O O Si O O O Hf Hf O Hf Hf O Hf Hf O O O O O O Hf O O O O O O O O O Hf Hf O O O Hf Hf O O O Hf O O O O Hf O Hf O O Hf Hf O Hf Hf Hf Hf O O O O O Hf O Hf O O O O O Hf O O O Hf O O O O O O V V Tc O O O O O O V V O O O O O V O O O V O O Tc", "tags": "101011110001111000100001101100000001100111100011101010011100011000010001112212221112122122111221222121121112122221211122121121211122221121211122111111111111111111111111111111", "positions_angstrom": [[8.565, 2.84, 12.934], [3.743, 7.962, 6.447], [2.127, 7.074, 14.83], [6.683, 7.696, 8.342], [9.185, 5.832, 12.107], [1.147, 7.789, 9.791], [6.118, 9.637, 12.347], [2.709, 5.622, 9.489], [7.82, 4.75, 7.5], [2.595, 2.684, 7.777], [5.491, 1.182, 6.614], [2.516, 0.905, 12.694], [5.381, 5.416, 12.867], [1.026, 9.157, 16.149], [6.003, 9.868, 10.718], [7.615, 5.301, 9.019], [2.109, 6.927, 8.757], [10.08, 1.79, 8.613], [6.202, 6.72, 10.754], [6.416, 6.373, 9.227], [4.412, 10.348, 8.576], [3.906, 3.559, 8.096], [4.159, 0.345, 7.039], [7.694, 9.75, 12.766], [5.703, 8.128, 12.814], [9.396, 4.462, 7.337], [3.35, 10.035, 16.988], [4.269, 1.315, 10.773], [6.806, 7.455, 6.73], [1.114, 6.364, 7.625], [6.284, 1.548, 9.11], [2.072, 2.208, 9.213], [2.573, 7.153, 5.595], [4.028, 4.717, 9.217], [5.128, 5.672, 8.564], [9.59, 2.668, 14.24], [10.008, 8.053, 9.933], [6.64, 1.864, 7.544], [7.368, 5.939, 6.475], [8.92, 4.201, 12.059], [1.105, 0.767, 11.936], [0.542, 2.215, 11.307], [8.992, 10.379, 12.028], [9.496, 8.738, 6.802], [3.752, 9.564, 6.147], [1.523, 3.654, 7.103], [4.06, 1.352, 12.375], [0.717, 1.608, 9.773], [4.439, 4.209, 10.697], [0.493, 5.216, 5.407], [5.079, 6.695, 19.571], [6.892, 3.44, 7.267], [8.559, 1.491, 11.959], [9.544, 8.254, 8.364], [1.056, 6.641, 6.033], [9.444, 6.704, 10.721], [9.345, 9.35, 10.76], [1.148, 0.134, 10.393], [3.296, 7.754, 8.012], [2.926, 1.389, 6.886], [8.011, 1.134, 7.147], [10.462, 10.483, 12.79], [4.234, 4.4, 12.301], [10.473, 7.84, 5.85], [5.292, 7.533, 6.115], [9.605, 1.288, 7.119], [10.063, 10.273, 6.737], [5.26, 0.49, 9.8], [0.107, 3.94, 6.399], [7.954, 8.522, 6.26], [10.096, 2.412, 6.011], [6.289, 6.67, 12.365], [0.376, 2.261, 21.999], [7.409, 6.067, 18.111], [1.861, 3.994, 23.776], [8.581, 0.493, 25.158], [4.166, 3.231, 17.972], [4.579, 7.499, 23.582], [3.334, 0.495, 25.167], [5.995, 2.245, 24.057], [0.374, 3.765, 19.79], [1.547, 9.288, 20.297], [6.987, 2.259, 20.348], [9.832, 3.997, 23.571], [0.114, 7.935, 19.946], [9.83, 0.496, 23.575], [4.63, 2.249, 25.534], [5.644, 9.006, 21.712], [4.58, 0.499, 23.579], [0.748, 5.745, 24.057], [8.392, 2.251, 21.8], [3.238, 9.44, 14.48], [8.422, 9.462, 21.614], [9.829, 7.496, 23.572], [1.86, 7.497, 23.777], [8.007, 8.879, 18.106], [9.878, 2.248, 25.532], [7.438, 9.246, 25.581], [7.437, 5.741, 25.586], [7.054, 9.516, 20.028], [5.995, 9.245, 24.059], [5.7, 5.708, 21.856], [7.108, 3.025, 13.675], [2.187, 2.246, 25.593], [9.365, 7.652, 21.433], [9.669, 0.66, 21.435], [3.109, 5.639, 21.454], [2.188, 9.246, 25.592], [8.225, 0.716, 19.777], [3.332, 7.496, 25.169], [7.11, 0.495, 23.766], [4.58, 4.003, 23.582], [1.86, 0.496, 23.779], [0.432, 9.414, 21.97], [0.747, 2.245, 24.061], [5.727, 0.601, 20.32], [4.259, 7.487, 21.432], [3.004, 7.91, 19.748], [9.879, 9.242, 25.532], [8.584, 7.492, 25.158], [9.598, 3.93, 21.456], [7.436, 2.243, 25.58], [4.152, 0.407, 21.546], [0.648, 2.203, 18.433], [0.746, 9.245, 24.06], [6.974, 5.643, 20.196], [7.11, 3.995, 23.767], [3.288, 2.135, 21.735], [5.122, 1.453, 17.995], [5.069, 3.371, 16.119], [7.106, 7.493, 23.774], [3.332, 3.995, 25.168], [9.879, 5.743, 25.529], [8.583, 3.993, 25.156], [0.604, 5.483, 21.717], [3.976, 5.233, 17.748], [4.63, 5.746, 25.543], [3.183, 0.113, 19.638], [2.187, 5.746, 25.588], [4.292, 3.828, 21.475], [6.522, 7.711, 16.02], [8.542, 5.727, 21.607], [4.632, 9.248, 25.538], [5.993, 5.743, 24.065], [5.44, 9.225, 18.576], [6.182, 1.025, 15.365], [2.823, 5.142, 12.67], [7.617, 7.548, 20.285], [3.031, 9.197, 21.815], [5.487, 3.718, 19.697], [9.503, 2.632, 16.056], [1.576, 5.682, 13.821], [2.558, 8.628, 15.761], [3.549, 7.608, 17.018], [10.314, 3.694, 17.037], [7.819, 2.896, 16.377], [1.885, 5.977, 18.965], [10.046, 1.26, 16.893], [2.397, 2.376, 17.696], [6.392, 2.583, 15.303], [4.334, 10.452, 18.292], [8.094, 3.937, 19.92], [5.121, 0.27, 12.977], [4.282, 2.878, 12.919], [1.377, 4.495, 14.821], [2.938, 3.791, 19.83], [3.657, 6.712, 18.482], [0.508, 0.576, 19.749], [9.194, 7.163, 16.23], [0.035, 6.054, 13.008], [1.756, 4.999, 20.303], [5.828, 2.488, 21.99], [7.84, 6.467, 12.796], [7.787, 7.465, 17.101]]}, "structure_after_r2SCAN": {"cell_angstrom": [10.5, 10.5, 31.0], "elements": "Si Si O O Si O Si O Si Si O O O O O O Si O O Si O O Si O O O O O Si O O O O Si O O Si Si O O Si O Si Si O O Si Si O O O O O O Si O O O O O O O Si O O Si O Si Si O O Si O O O Hf Hf O Hf Hf O Hf Hf O O O O O O Hf O O O O O O O O O Hf Hf O O O Hf Hf O O O Hf O O O O Hf O Hf O O Hf Hf O Hf Hf Hf Hf O O O O O Hf O Hf O O O O O Hf O O O Hf O O O O O O V V Tc O O O O O O V V O O O O O V O O O V O O Tc", "tags": "101011110001111000100001101100000001100111100011101010011100011000010001112212221112122122111221222121121112122221211122121121211122221121211122111111111111111111111111111111", "positions_angstrom": [[8.59, 2.688, 12.467], [3.743, 7.962, 6.447], [1.886, 6.519, 14.789], [6.683, 7.696, 8.342], [9.167, 5.663, 11.869], [1.17, 7.786, 9.791], [6.119, 9.614, 12.34], [2.709, 5.615, 9.493], [7.82, 4.75, 7.5], [2.595, 2.684, 7.777], [5.491, 1.182, 6.614], [2.487, 0.867, 12.701], [5.444, 5.346, 12.849], [0.941, 8.849, 15.669], [6.006, 9.862, 10.717], [7.615, 5.301, 9.019], [2.109, 6.927, 8.757], [10.08, 1.79, 8.613], [6.184, 6.714, 10.748], [6.416, 6.373, 9.227], [4.412, 10.348, 8.576], [3.906, 3.559, 8.096], [4.159, 0.345, 7.039], [7.694, 9.778, 12.74], [5.764, 8.09, 12.797], [9.396, 4.462, 7.337], [3.5, 9.581, 15.861], [4.248, 1.269, 10.771], [6.806, 7.455, 6.73], [1.114, 6.364, 7.625], [6.284, 1.548, 9.11], [2.072, 2.208, 9.213], [2.573, 7.153, 5.595], [4.028, 4.717, 9.217], [5.128, 5.672, 8.564], [9.641, 2.514, 13.734], [10.03, 7.97, 9.887], [6.64, 1.864, 7.544], [7.368, 5.939, 6.475], [8.832, 4.074, 11.631], [1.075, 0.762, 11.936], [0.58, 2.24, 11.311], [8.997, 10.278, 11.92], [9.496, 8.738, 6.802], [3.752, 9.564, 6.147], [1.523, 3.654, 7.103], [4.028, 1.303, 12.365], [0.713, 1.621, 9.773], [4.531, 4.153, 10.64], [0.493, 5.216, 5.407], [4.803, 6.011, 18.701], [6.892, 3.44, 7.267], [8.604, 1.336, 11.514], [9.544, 8.254, 8.364], [1.056, 6.641, 6.033], [9.475, 6.576, 10.55], [9.352, 9.181, 10.767], [1.093, 0.137, 10.388], [3.296, 7.754, 8.012], [2.926, 1.389, 6.886], [8.011, 1.134, 7.147], [10.418, 10.461, 12.752], [4.318, 4.344, 12.23], [10.473, 7.84, 5.85], [5.292, 7.533, 6.115], [9.605, 1.288, 7.119], [10.063, 10.273, 6.737], [5.265, 0.483, 9.797], [0.107, 3.94, 6.399], [7.954, 8.522, 6.26], [10.096, 2.412, 6.011], [6.333, 6.622, 12.353], [0.06, 1.58, 21.159], [7.24, 5.376, 17.347], [1.542, 3.3, 22.934], [8.262, -0.201, 24.316], [3.974, 2.703, 17.207], [4.26, 6.804, 22.74], [3.015, -0.199, 24.325], [5.676, 1.55, 23.215], [0.056, 3.15, 19.051], [1.247, 8.585, 19.459], [6.687, 1.555, 19.5], [9.512, 3.303, 22.73], [-0.202, 7.279, 19.09], [9.511, -0.198, 22.734], [4.311, 1.554, 24.692], [5.351, 8.294, 20.86], [4.261, -0.195, 22.738], [0.428, 5.051, 23.216], [8.073, 1.541, 20.962], [2.617, 8.694, 13.515], [8.152, 8.763, 20.806], [9.51, 6.802, 22.731], [1.541, 6.803, 22.936], [7.894, 8.152, 17.339], [9.559, 1.554, 24.69], [7.119, 8.552, 24.74], [7.118, 5.047, 24.745], [6.831, 8.808, 19.229], [5.676, 8.551, 23.218], [5.368, 5.05, 21.026], [7.123, 2.791, 13.193], [1.868, 1.551, 24.751], [9.092, 6.933, 20.609], [9.395, -0.031, 20.597], [2.799, 4.92, 20.618], [1.869, 8.552, 24.75], [7.959, 0.018, 18.961], [3.013, 6.801, 24.327], [6.79, -0.199, 22.924], [4.261, 3.308, 22.74], [1.541, -0.199, 22.937], [0.146, 8.708, 21.125], [0.428, 1.551, 23.219], [5.441, -0.137, 19.471], [3.972, 6.782, 20.622], [2.693, 7.176, 19.004], [9.56, 8.547, 24.69], [8.265, 6.797, 24.317], [9.248, 3.237, 20.648], [7.118, 1.548, 24.739], [3.874, -0.306, 20.71], [0.742, 1.621, 17.813], [0.427, 8.55, 23.219], [6.673, 4.954, 19.394], [6.791, 3.301, 22.925], [2.95, 1.395, 20.828], [5.077, 0.923, 17.303], [5.184, 2.937, 15.582], [6.788, 6.799, 22.932], [3.013, 3.301, 24.326], [9.56, 5.048, 24.687], [8.264, 3.298, 24.315], [0.255, 4.915, 20.891], [3.455, 4.627, 16.815], [4.31, 5.052, 24.702], [2.999, -0.669, 18.658], [1.868, 5.052, 24.746], [3.93, 3.105, 20.645], [6.561, 6.96, 15.16], [8.204, 5.024, 20.811], [4.312, 8.554, 24.696], [5.674, 5.049, 23.223], [5.352, 8.661, 17.634], [6.817, 0.799, 15.088], [2.914, 5.158, 12.462], [7.335, 6.85, 19.485], [2.738, 8.535, 20.982], [5.169, 3.128, 18.915], [9.624, 2.447, 15.533], [1.546, 5.277, 13.552], [2.414, 8.286, 15.123], [3.492, 7.24, 16.447], [10.658, 3.338, 16.44], [8.014, 3.038, 15.87], [1.505, 5.336, 18.18], [9.927, 0.976, 16.357], [2.414, 1.536, 16.839], [6.657, 2.367, 14.889], [4.288, 9.918, 17.464], [7.77, 3.237, 19.108], [5.072, 0.205, 12.995], [4.258, 2.841, 12.868], [1.489, 3.873, 14.257], [2.55, 3.073, 18.955], [3.371, 6.093, 17.671], [0.347, -0.072, 18.968], [9.211, 6.389, 15.599], [0.024, 5.712, 12.771], [1.403, 4.392, 19.507], [5.487, 1.771, 21.127], [7.906, 6.339, 12.659], [7.741, 6.731, 16.344]]}, "run_times": ["melt and quench of 2 cells with the learned potential PET-MAD, 64 runs (174 atoms): 2,580 to 5,944 s each on 4 vCPUs (AMD EPYC, Intel Xeon).", "r²SCAN relaxation, 127 runs (174 atoms): 127 to 1,290 s each on 16 vCPUs (AMD EPYC, Intel Xeon).", "HSE06 single point, 4 runs (174 atoms): 1,443 to 2,003 s each on 16 vCPUs (Intel Xeon)."]}